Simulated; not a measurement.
{"formula": "CsPtCuH6", "space_group": "P312", "property": "spin–orbit splittings at the band edges", "method": {"name": "r²SCAN with spin–orbit coupling", "program": "dft", "known_error": "In our tests on 11 semiconductors with no atom heavier than tellurium, r²SCAN's split-off energies were typically 5% under the measured ones (in Carrier and Wei, arXiv:cond-mat/0403409), while its gaps are usually too narrow, and its spin splittings have had only one test against measurement (Sakano et al., arXiv:1205.3005)."}, "notes": ["The bands, and so the gap, were made self-consistent with spin–orbit coupling, with no atom moved.", "Coordinates of k are in the reciprocal axes of the conventional cell.", "The remaining notes are on the crystal's structure and ground state.", "The gap in r²SCAN is typically 20 to 30% too narrow, by our tests."], "structure": {"cell": {"a": 4.735, "c": 6.329}, "sites": [["Cs", "1a", 0, 0, 0], ["Pt", "1d", "1/3", "2/3", 0.5], ["Cu", "1f", "2/3", "1/3", 0.5], ["H", "6l", 0.0281, 0.3835, 0.3576]], "relaxed_in": "r²SCAN", "starting_structure": "a calculated one from the Alexandria database"}, "values": {"r²SCAN_gap_without_the_coupling_eV": 1.52, "r²SCAN_gap_with_the_coupling_eV": 1.46, "valence_top_at": "near k = (0, 0, 0.42)", "conduction_bottom_at": "near k = (0.33, 0.33, 0.08)", "valence_spin_splitting_meV": 37, "valence_spin_splitting_coefficient_α_eV_Å": 0.23, "conduction_spin_splitting_meV": 86}, "ground_state": {"method": "r²SCAN", "program": "dft", "energy_above_hull_meV_per_atom": 58, "magnetic_order": "none"}, "notes_on_the_results": {"notes": ["Without the coupling, neither edge is a threefold level that lies clear of the other bands, so no split-off energy is given.", "Spins at the valence edge: the band's two branches lie 37 meV apart. The edge lies 0.083 Å⁻¹ from A, where time reversal makes them meet, and 13 meV higher than the band there. Near A they part by 2αk, with a linear coefficient α of 0.23 eV Å along [0 0 1] and next to nothing across it. The spins keep mostly to one axis, along [0 0 1]. Their component along it makes up 100% of their squared length, with each direction of k weighted by its splitting squared. Rashba's pattern makes up 0% of the spins' squared length, with the same weights.", "Spins at the conduction edge: the band's two branches lie 86 meV apart, with their spins along [0 0 1]. The edge is a valley away from the k-points at which time reversal makes them meet, so it has no linear coefficient. Of such points the band comes nearest to the edge at L, 215 meV higher, near which its branches part by 2αk, with α of 0.21 eV Å roughly along [0 1 3], 0.12 along [2 1 0], and next to nothing at right angles to both."]}, "run_times": {"this_property": ["r²SCAN+SOC single point with band energies (9 atoms, 81 k-points, with a search for the band edges over many further k-points): 8 s on 16 vCPUs (Intel Xeon)."]}}